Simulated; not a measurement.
{"formula": "Yb2InGe2", "space_group": "P4/mbm", "property": "optical response and colour of a metal", "method": {"name": "r²SCAN", "program": "dft", "known_error": "In our tests on 21 metals, its reflectance near 633 nm missed the measured one by 4 percentage points in the median, but by 19 to 28 in copper, TiN and AuAl₂, and in an earlier test by 38 in VN."}, "notes": ["The spectrum is that of independent particles, without local fields or spin–orbit coupling. The free electrons' damping isn't calculated, but taken as 0.1 eV. The transitions between bands are smeared by 0.1 eV, and their lifetimes, which would smooth peaks and dips, are left out.", "A reflectance is a flat surface's at normal incidence, and the colour is that of its mirror reflection in daylight. They and ε are means over polarisations. The film is free-standing and has that mean ε, and the sunlight is AM1.5G. The sphere is far smaller than the wavelength, and a value for a range is a mean over photon energy. The dip is the lowest clear local minimum from 390 to 750 nm, and its place is only rough.", "Correlation, which makes the electrons of a narrow f band heavier, is left out, so the real plasma energies are probably lower. r²SCAN misplaces the f levels of Yb, so the transitions from or to them are unreliable.", "The lowest plasmon is taken as the first energy at which ε₁ rises through zero with an ε₂ under 2, or under 5 if that zero is sharp. The strongest peak of energy loss can lie far higher. Over 8 eV ε₁ often grazes zero, so the plasmon can be many eV wide, and another zero could have counted. Its energy hasn't been tested against measurement.", "The remaining notes are on the crystal's structure and ground state.", "r²SCAN binds trivalent Yb too weakly, by about 0.6 eV for each Yb atom beyond its usual error, and divalent YbCl₂ by 0.4, in our tests against measurement. It also puts Yb's filled 4f levels too high, which narrows the gap of a compound of divalent Yb or closes it."], "caution": "The crystal's structure or ground state is in some doubt; see the notes after the results.", "structure": {"cell": {"a": 7.266, "c": 4.288}, "sites": [["Yb", "4g", 0.1754, 0.6754, 0], ["In", "2b", 0, 0, 0.5], ["Ge", "4h", 0.3781, 0.8781, 0.5]], "relaxed_in": "r²SCAN", "starting_structure": "a measured one from the Crystallography Open Database"}, "values": {"unscreened_plasma_energy_of_free_electrons_eV": 2.8, "least_unscreened_plasma_energy_over_polarisations_eV": 2.52, "polarisation_of_plasmon_and_onset": "across c", "lowest_plasmon_eV": 13.59, "interband_onset_eV": null, "reflectance_percent": {"450 nm": 52, "550 nm": 50, "633 nm": 51, "650 nm": 52}, "permittivity_at_633_nm": {"ε1": 2.1, "ε2": 17}, "dip_in_reflectance": {"wavelength_nm": 390, "reflectance_percent": 46}, "interband_ε2": {"0.5 eV": 38, "0.75 eV": 56, "1 eV": 31, "1.25 eV": 20, "1.5 eV": 23, "2 eV": 17, "3 eV": 14, "5 eV": 6.4}, "colour_CIELAB": {"L*": 76, "a*": -1, "b*": -2, "C*": 2}, "sunlight_absorbed_by_an_opaque_piece_percent": 45, "daylight_through_a_10_nm_film_percent": 23, "width_of_hyperbolic_range_eV": 0.0, "absorption_of_a_small_sphere_in_water_um2_per_um3": {"400 to 700 nm": 15, "700 to 1350 nm": 5.4}, "mean_interband_ε2_from_800_to_2500_nm": 33}, "ground_state": {"method": "r²SCAN", "program": "dft", "energy_above_hull_meV_per_atom": 0, "magnetic_order": "none"}, "notes_on_the_results": {"notes": ["The free electrons' plasma energy is 2.80 eV (2.9 across c and 2.5 along c). The plasmon is given for light polarised across c, where the crystal conducts best. That polarisation's ε₁ first rises through zero at 0.50 eV, but with an ε₂ of 46 that is too damped to count as a plasmon. The lowest zero that is sharp, or has little loss, is the plasmon at 13.59 eV.", "Up to 8 eV, the mean ε₂ of the transitions between bands has local peaks of 57 at 0.8 eV and 22 at 2.4 eV. For light polarised across c, the ε₂ of the transitions between bands is already over 1 at 0.3 eV, the lowest energy that is looked at, so no onset is given. A clear window, in which it stays under 1 just above the plasmon, is looked for only where the plasmon lies under 5 eV.", "At 633 nm, by axis, ε is 5.4 + 18i across c and −4.5 + 15i along c. Depending on the polarisation, it reflects 48% across c and 56% along c, a contrast of 8 points.", "Between 0.5 and 5 eV, a small sphere of it in water absorbs with its most prominent peak at 3.04 eV, where its cross-section for each volume is 26 μm² per μm³ and ε is −0.44 + 6.4i for the polarisation that absorbs most. By 5 eV that cross-section has risen further, to 76. The sphere's plasmon needs ε₁ near −3.5 and a small ε₂.", "From 3.17 eV to 5.39 eV, ε₁ is negative for one polarisation and positive for another, and that is the widest of several such stretches. But to count as hyperbolic it has to be larger in size than ε₂ in both, and no such range is 0.05 eV wide. Within that stretch it comes nearest at 3.76 eV, where ε is −9.8 + 13i across c and 5.5 + 7.4i along c.", "The remaining notes are on the crystal's structure and ground state.", "Spin–orbit coupling takes the ground state's density of states at the Fermi level from 0.88 to 2.92 per eV per atom. So large a change may come from a sharp peak, and is then unreliable."]}, "run_times": {"this_property": ["r²SCAN single point with independent-particle optics (10 atoms, 250 k-points, 84 empty bands): 52 min on 4 vCPUs (Intel Xeon)."]}}